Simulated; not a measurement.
{"formula": "MgZnTe2", "space_group": "Pmc2_1", "property": "electronic permittivity and Born charges", "method": {"name": "HSE06 perturbation theory, with the ions held, on the structure from r²SCAN+rVV10", "program": "dft", "known_error": "In our tests of HSE06 on 19 crystals without moments, the electronic permittivity was typically 2% from the measured one, and at worst 35% too low."}, "notes": ["The indices and the reflectance, at normal incidence, hold well below the gap and above the vibrations, and the polarisability is by Clausius and Mossotti's relation. A single permittivity is a mean over directions, and the single index and the reflectance follow from the mean electronic permittivity. The principal indices are listed lowest first, and the birefringence is their spread.", "Tensors have x along a and y in the plane of a and b, and a Born tensor is that of the atom at its site's listed position, with a row for each direction of the field. An element's sites are numbered in the structure's order.", "The structure's stability wasn't tested in HSE06.", "The values leave out spin–orbit coupling.", "The remaining notes are on the crystal's structure and ground state.", "The gap in r²SCAN+rVV10 is typically 20 to 30% too narrow, by our tests.", "With spin–orbit coupling a gap in r²SCAN+rVV10 is usually too narrow, so it needn't be nearer the real one than the gap without."], "caution": "Some of these results are doubtful; see the notes after them.", "structure": {"cell": {"a": 4.402, "b": 7.691, "c": 7.265}, "sites": [["Mg", "2a", 0, 0.1698, 0], ["Zn", "2b", 0.5, 0.3372, 0.4986], ["Te", "2a", 0, 0.1757, 0.3836], ["Te", "2b", 0.5, 0.3449, 0.8629]], "relaxed_in": "r²SCAN+rVV10", "starting_structure": "a calculated one from the Alexandria database"}, "values": {"electronic_permittivity": 6.01, "refractive_index": 2.45, "principal_refractive_indices": [2.431, 2.456, 2.466], "birefringence": 0.035, "reflectance_below_the_gap": 0.177, "electronic_polarisability_Å3_per_formula_unit": 18.4, "electronic_permittivity_tensor": [[6.03, 0, 0], [0, 5.91, 0], [0, 0, 6.08]], "born_charges_e": [{"site": "Mg", "mean": 1.94, "tensor": [[1.74, 0, 0], [0, 2.08, 0.04], [0, -0.17, 2.01]]}, {"site": "Zn", "mean": 2.01, "tensor": [[2.15, 0, 0], [0, 1.8, 0.04], [0, -0.16, 2.07]]}, {"site": "Te1", "mean": -2.02, "tensor": [[-2.17, 0, 0], [0, -1.93, -0.09], [0, -0.01, -1.96]]}, {"site": "Te2", "mean": -1.93, "tensor": [[-1.71, 0, 0], [0, -1.95, -0.09], [0, -0.01, -2.12]]}]}, "ground_state": {"method": "r²SCAN+rVV10", "program": "dft", "energy_above_hull_meV_per_atom": 21, "magnetic_order": "none"}, "notes_on_the_results": {"notes": ["Those differ slightly, which adds to the error of any difference between the runs, and can by itself fail a check.", "The field's first k-mesh was too coarse, so HSE06's response is from a finer one."]}, "run_times": {"this_property": ["HSE06 single point (8 atoms, 24 k-points): 13 s on 16 vCPUs (AMD EPYC).", "HSE06 DFPT permittivity and Born charges with their ground state (8 atoms, 24 k-points): 8.8 min on 16 vCPUs (AMD EPYC).", "r²SCAN DFPT permittivity and Born charges with their ground state (8 atoms, 24 k-points): 59 s on 4 vCPUs (AMD EPYC).", "r²SCAN DFPT permittivity and Born charges with their ground state (8 atoms, 60 k-points, 360-point k-mesh for the density and further k-points of its own for the field's response): 37 s on 16 vCPUs (AMD EPYC).", "HSE06 DFPT permittivity and Born charges with their ground state (8 atoms, 72 k-points, further k-points of its own for the field's response): 2.1 min on 32 vCPUs (AMD EPYC).", "Together these used 3.8 vCPU-hours."]}}